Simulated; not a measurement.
{"formula": "Fe2NbSn", "space_group": "Fm-3m", "property": "magnetic ground state among collinear orders", "method": {"name": "r²SCAN", "program": "dft", "known_error": "On metals of V to Ni other than oxides and halides in our tests, it told rightly whether a magnet has a net moment or is an antiferromagnet in 82 of 96, made strong magnets' net moments 14% too large on average, and gave moments to 13 of 22 that have no magnetic order. Its competing phases and elements may have used any of our builds. Put on one zero, their energies agreed within 0.13 meV per atom in nine of ten, but about one magnetic run in fifty ended in another state."}, "notes": ["The moments are spins alone, and a site's is that within a sphere whose radius is about 0.4 of its atom's shortest bond.", "The values with spin–orbit coupling rest on a further run, with no atom moved and the spins started along c. All the others leave it out.", "r²SCAN puts the magnetic metals Cr, Fe and Co too low in energy beside many of their compounds, so one that has been made can seem unstable, most of all where that element is among its competing phases.", "Plain r²SCAN's moments in the antiferromagnetic metals that we tested were about right where the measured ones are large, but 1 to 2 μB too high where those are about 2 μB or less. Plain r²SCAN also gives moments, small or large, to many metals that have no magnetic order."], "caution": "Some of these results are doubtful; see the notes after them.", "structure": {"cell": {"a": 6.205}, "sites": [["Fe", "8c", 0.25, 0.25, 0.25], ["Nb", "4a", 0, 0, 0], ["Sn", "4b", 0.5, 0.5, 0.5]], "relaxed_in": "r²SCAN", "starting_structure": "a calculated one from the Alexandria database"}, "values": {"magnetic_order": "antiferromagnetic", "kind_of_order_is_decided_in_this_method": true, "net_moment_μB_per_formula_unit": 0.0, "site_moments_μB": {"Fe": [2.14, -2.14]}, "with_spin_orbit": {"sizes_of_spin_moments_μB": {"Fe": 2.14}}, "without_it_on_the_same_k_points": {"sizes_of_spin_moments_μB": {"Fe": 2.14}}, "list_of_orders": [{"order": "the ground state's order (spins opposed in 1/3 of the Fe–Fe pairs at 3.11 Å)", "energy_meV_per_magnetic_atom": -159}, {"order": "spins opposed in half of the Fe–Fe pairs at 3.11 Å", "energy_meV_per_magnetic_atom": -133}, {"order": "parallel spins on Fe with Nb opposed", "energy_meV_per_magnetic_atom": 0}, {"order": "spins opposed in 2/3 of the Fe–Fe pairs at 3.11 Å", "energy_meV_per_magnetic_atom": 12.7}, {"order": "spins opposed in all of the Fe–Fe pairs at 3.11 Å", "energy_meV_per_magnetic_atom": 76}]}, "ground_state": {"method": "r²SCAN", "program": "dft", "energy_above_hull_meV_per_atom": 66}, "notes_on_the_results": {"notes": ["By their coarse meshes of k-points, the list's energies can be several meV off.", "Spins are opposed in 1/3 of the Fe–Fe pairs at 3.10 Å and in 2/3 at 4.39 Å. The spins form alternating (100) layers, 3.1 Å apart.", "This is the lowest state found from 13 collinear starts. The list's distances and energies, per Fe, are from rougher runs with fewer k-points, on the structure relaxed from parallel spins. With the two compared states relaxed and with the full k-points, this state lies 166 meV per Fe below the state whose large Fe spins are parallel. The list leaves out further states, from +25 up.", "In its magnetic order, a distortion strains the crystal by up to 1.7%, which is averaged out in the structure that is given."]}}